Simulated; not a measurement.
{"formula": "Rb5NpO5", "space_group": "C2/m", "property": "relaxed structure and formation energy", "method": {"name": "r²SCAN+rVV10", "program": "dft", "known_error": "On compounds of Pa to Cm in our tests, with or without rVV10, it missed over 50 measured formation enthalpies by 0.07 to 0.08 eV per atom and 147 volumes by 2.2% on average."}, "notes": ["A learned potential took the relaxation's first steps, and DFT finished it. No distortion of lower symmetry was looked for, except any that an order of spins or orbitals brings, so the crystal may be unstable against one.", "The values with spin–orbit coupling rest on a further run, with no atom moved and the spins started along c. All the others leave it out. With Pa to Cm we haven't tested the coupling's effect on the formation energy against measurement, and it can differ much between functionals and between programs.", "The hull is built from a list of measured and predicted phases of these elements, in the same method. Most of those were relaxed by a learned potential and then loosely by DFT, which in a few left the potential's cell as it was.", "In our tests the cohesive energies of Th to Cm missed by up to 1 eV per atom.", "A label such as Rb1 counts that element's sites, in the structure's order.", "The formation energy is relative to bcc Rb, α-Np and O₂ molecules.", "Our list of phases has no other structure of this formula, so none was compared.", "A partly filled 5f shell has several states in r²SCAN, and a calculation can end in one that is up to 0.1 eV per atom above the lowest, with another gap and another ranking of the magnetic orders.", "The moments on neptunium are the spins alone, without the orbital moment, which opposes the spin and is usually as large or larger. The real moments on neptunium, and their order, may be quite different, or they may vanish.", "Neptunium has no stable isotope, so this crystal is radioactive.", "Its gap is called direct or indirect in the zone of the magnetic cell, which is twice as large as the crystal's primitive cell and folds its bands. r²SCAN puts the filled 5f levels of neptunium too high and the empty ones too low, so the real gap may be much wider than r²SCAN's, as it was by 1.5 to 2 eV in our tests of three dioxides.", "Its two gaps alone don't show whether spin–orbit coupling has inverted the bands.", "r²SCAN+rVV10 can choose the wrong magnetic order, or give one to a crystal that really has none."], "values": {"formation_energy_eV_per_atom": -2.119, "energy_above_hull_meV_per_atom": 0, "cohesive_energy_eV_per_atom": 4.24, "band_gap_eV": 0.11, "gap_is_direct": false, "least_direct_gap_eV": 0.13, "density_g_per_cm3": 4.16, "volume_Å3_per_atom": 27.04, "magnetic_order": "antiferromagnetic", "kind_of_order_is_decided_in_this_method": true, "net_moment_μB_per_formula_unit": 0.0, "formation_energy_with_spin_orbit_eV_per_atom": -2.143, "band_gap_with_spin_orbit_eV": 0.11, "dimensions_of_bonding": 3, "is_polar": false, "nearest_neighbours_Å": {"Np–O": 2.01, "Rb–O": 2.77}, "neighbours": {"Rb1": "2 O at 2.78 Å (180° apart)", "Rb2": "6 O at 2.83 to 3.03 Å", "Rb3": "5 O (1 at 2.77, 2 at 2.91 and 2 at 2.98 Å)", "Np": "6 O (2 at 2.01, 2 at 2.04 and 2 at 2.20 Å) [NpO₆ octahedron]", "O1": "2 Np at 2.20 Å (180° apart) and 4 Rb (2 at 2.77 and 2 at 2.83 Å)", "O2 and O3": "1 Np at 2.01 to 2.04 Å and 5 Rb at 2.78 to 3.03 Å"}, "shortest_distances_of_other_pairs_Å": {"Rb–Np": 3.54, "Rb–Rb": 3.84}, "lowest_mixture_of_other_formulas": [{"formula": "Rb6NpO6", "space_group": "R-3", "share_of_atoms": 0.886, "formation_energy_eV_per_atom": -2.103, "structure_is_by_analogy": true}, {"formula": "NpO2", "space_group": "Fm-3m", "share_of_atoms": 0.068, "formation_energy_eV_per_atom": -3.705, "structure_is_from": "the Materials Project"}, {"formula": "Rb", "share_of_atoms": 0.045}], "energy_above_that_mixture_meV_per_atom": -2}, "structure": {"cell": {"a": 14.399, "b": 4.4, "c": 9.637, "beta": 103.03}, "sites": [["Rb", "2a", 0, 0, 0], ["Rb", "4i", 0.3458, 0, 0.6378], ["Rb", "4i", 0.3634, 0, 0.2463], ["Np", "2c", 0, 0, 0.5], ["O", "2d", 0, 0.5, 0.5], ["O", "4i", 0.0068, 0, 0.2908], ["O", "4i", 0.143, 0, 0.559]], "relaxed_in": "r²SCAN+rVV10", "before_relaxation": {"source": "a calculated one from the Alexandria database", "space_group": "C2/m", "cell": {"a": 14.791, "b": 4.46, "c": 9.813, "beta": 105.2}, "sites": [["Rb", "2a", 0, 0, 0], ["Rb", "4i", 0.3483, 0, 0.6331], ["Rb", "4i", 0.3627, 0, 0.2408], ["Np", "2c", 0, 0, 0.5], ["O", "2d", 0, 0.5, 0.5], ["O", "4i", 0.0049, 0, 0.2924], ["O", "4i", 0.1421, 0, 0.5642]]}}, "notes_on_the_results": {"notes": ["Through its 6 O, Np shares corners with 2 Np (Np–O–Np 180°). That count leaves out Rb.", "The relaxed crystal is itself among the listed phases, one from Alexandria."]}, "run_times": {"relaxation_and_ground_state": ["The learned potential PET-OMat, first guess at the structure, which DFT may not use (11 atoms): 9 s on 4 vCPUs (AMD EPYC).", "r²SCAN+rVV10 single point, 2 runs (11 atoms): 20 s (60 k-points, light settings) and 63 s (36 k-points, spin-polarised) on 4 vCPUs (AMD EPYC).", "r²SCAN+rVV10 single point, 16 runs (spin-polarised): from 11 s (22 atoms, 30 k-points, light settings) to 2.0 min (22 atoms, 75 k-points) on 16 vCPUs, summing to 13 min.", "r²SCAN+rVV10 relaxation (11 atoms, 144 k-points, spin-polarised, 8 steps): 2.1 min on 16 vCPUs (AMD EPYC).", "r²SCAN+rVV10 single point with band energies, 5 runs (22 atoms, spin-polarised): from 54 s (24 k-points, bands at 13 k-points) to 2.8 min (75 k-points, bands at 156 k-points) on 16 vCPUs, summing to 8.8 min.", "r²SCAN+rVV10+SOC single point with band energies, 2 runs (22 atoms, 24 k-points): 6.0 min (bands at 13 k-points) and 38 min (with a search for the band edges over many further k-points) on 16 vCPUs (AMD EPYC).", "Together these used 18 vCPU-hours."]}}